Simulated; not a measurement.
{"formula": "Mn2AlSi", "space_group": "I4/mmm", "property": "Raman spectrum", "method": {"name": "harmonic modes at Γ, from force constants by displacements in r²SCAN", "program": "The DFT code, with our own scripts for the modes and their symmetries", "known_error": "In our tests on 8 metals, half of 23 measured Raman lines were met within 2.1%, but three were 13 to 15% off."}, "notes": ["The lines' areas aren't calculated.", "Scattering by magnons is left out.", "The k-points can move a metal's low modes far: in our tests a denser mesh raised one by half in one metal, and made a large imaginary one real in another.", "The remaining notes are on the crystal's structure and ground state.", "r²SCAN can give a metal moments that are too large, or that the real one lacks, and can choose the wrong order."], "caution": "Some of these results are doubtful; see the notes after them.", "values": {"lines_allowed_by_symmetry": 2, "strongest_line_cm-1": null, "strongest_line_percent_of_area": null, "strongest_line_efficiency_1e-9_per_cm_per_sr": null, "total_efficiency_1e-9_per_cm_per_sr": null, "lines": [{"frequency_cm-1": 156, "symmetry": "B1g", "kinetic_energy_and_motion": "Mn 100%"}, {"frequency_cm-1": 281, "symmetry": "Eg", "kinetic_energy_and_motion": "Mn 100%"}], "optical_modes_by_where_symmetry_allows_them": {"Raman": "B1g + Eg", "infrared": "2A2u + 2Eu"}}, "structure": {"cell": {"a": 3.781, "c": 7.2}, "sites": [["Mn", "4d", 0, 0.5, 0.25], ["Al", "2a", 0, 0, 0], ["Si", "2b", 0, 0, 0.5]], "relaxed_in": "r²SCAN", "starting_structure": "a calculated one from the Alexandria database"}, "ground_state": {"method": "r²SCAN", "program": "dft", "energy_above_hull_meV_per_atom": 33, "magnetic_order": "antiferromagnetic"}, "notes_on_the_results": {"notes": ["In r²SCAN the crystal has no gap, so any laser would be in resonance.", "A separate calculation of its harmonic spectrum, by frozen waves, found no imaginary mode at its own wavevectors."]}, "run_times": {"this_property": ["r²SCAN finite-difference Γ-point phonons with their ground state (8 atoms, 810 k-points, spin-polarised): 3.9 min on 16 vCPUs (Intel Xeon)."]}}